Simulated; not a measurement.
{"formula": "Al3Pu(BO3)4", "space_group": "C2", "property": "refractive index and optical absorption", "method": {"name": "r²SCAN by independent particles, moved to HSE06's gap, without excitons, local fields, phonons or spin–orbit coupling", "program": "dft", "known_error": "We have no test on magnets, and in our tests on 54 other crystals with direct gaps over 1.2 eV, it missed the refractive index measured below the gap by 3% on average."}, "notes": ["Spin–orbit coupling, which is left out, splits a partly filled f shell, and may change the gap and this spectrum markedly.", "The onsets share the error of HSE06's gap. We have no test on such magnets, and in our tests on four magnetic dioxides of actinides HSE06 missed the measured gap by 0.3 eV on average.", "Coordinates of k are in the reciprocal axes of the conventional cell.", "The remaining notes are on the crystal's structure and ground state.", "A partly filled 5f shell has several states in r²SCAN, and a calculation can end in one that is up to 0.1 eV per atom above the lowest, with another gap and another ranking of the magnetic orders. An order of the 5f electrons can distort a crystal far more here than it really does: in our tests it strained a cubic one by 3.5%.", "r²SCAN puts the filled 5f levels of plutonium too high and the empty ones too low, so the real gap may be much wider than r²SCAN's, as it was by 1.5 to 2 eV in our tests of three dioxides.", "With spin–orbit coupling a gap in r²SCAN is usually too narrow, so it needn't be nearer the real one than the gap without.", "r²SCAN can choose the wrong magnetic order, or give one to a crystal that really has none."], "caution": "Some of these results are doubtful; see the notes after them.", "values": {"refractive_index_at_long_wavelengths": 1.72, "electronic_permittivity": 2.94, "refractive_index_at_589_nm": 1.73, "refractive_index_at_589_nm_by_polarisation": {"at 44° from a": 1.69, "at 21° from c": 1.75, "along b": 1.75}, "birefringence_at_long_wavelengths": 0.058, "birefringence_at_589_nm": 0.06, "abbe_number": 74, "onset_of_direct_absorption_at_1_per_μm_eV": 3.75, "onset_above_band_gap_eV": 0.07, "onset_of_direct_absorption_at_10_per_μm_eV": 6.78, "direct_absorption_at_589_nm_per_μm": 0, "efficiency_of_an_ideal_solar_cell_0.5_μm_thick_by_direct_absorption_percent": 0.3}, "structure": {"cell": {"a": 7.208, "b": 9.398, "c": 5.907, "beta": 113.07}, "sites": [["Al", "2a", 0, 0, 0], ["Al", "4c", 0.2235, 0.3326, 0.5613], ["Pu", "2a", 0, 0.5434, 0], ["B", "2b", 0, 0.0561, 0.5], ["B", "2b", 0, 0.6142, 0.5], ["B", "4c", 0.2231, 0.2742, 0.0611], ["O", "2b", 0, 0.2039, 0.5], ["O", "2b", 0, 0.466, 0.5], ["O", "4c", 0.074, 0.9815, 0.3501], ["O", "4c", 0.0959, 0.6826, 0.3726], ["O", "4c", 0.1777, 0.3467, 0.2328], ["O", "4c", 0.1977, 0.1317, 0.0247], ["O", "4c", 0.2089, 0.8538, 0.089]], "relaxed_in": "r²SCAN", "starting_structure": "a calculated one from the Alexandria database"}, "ground_state": {"method": "r²SCAN", "program": "dft", "energy_above_hull_meV_per_atom": 0, "magnetic_order": "ferromagnetic", "kind_of_order_is_decided_in_this_method": false}, "notes_on_the_results": {"notes": ["Every transition is moved up by 2.63 eV, which makes the least direct gap 3.72 eV, as in HSE06. The band gap in HSE06 is 3.68 eV, and without phonons nothing is absorbed between the two.", "The transition across r²SCAN's least direct gap, at a point near k = (0.07, 0, 0.26), is forbidden or nearly so: its Kane energy 2|p|²/m is under 0.01 eV. No transition at that point up to 3.0 eV higher has a mean Kane energy of 1 eV.", "Some polarisation reaches 1 per μm at 3.73 eV, and at 4.04 eV all of them do, a spread of 0.31 eV. The first polarisation lies along b and the last at 43° from a, 90° apart. In between, the strongest absorption falls back to 0.76 per μm, at 3.89 eV.", "Up to 11 eV, the mean ε₂, smoothed by 0.1 eV, has a peak of 0.79 at 7.3 eV.", "The shift exceeds the gap that it corrects, so the strength of the absorption near the edge is uncertain. Where that absorption is strong, the index is uncertain too, even at long wavelengths. In a magnet one shift for all transitions is crude, and those within an ion's own shell, which colour many such crystals, are missing. With Pu, spin–orbit coupling could lower the edge by anything from almost nothing to about 1.2 eV, and no value from this spectrum is corrected for that. If p, d or f levels of Pu form a band edge, spin–orbit coupling mixes them, which can brighten a weak or forbidden transition, though not one that parity forbids, and can shrink the spread between polarisations. r²SCAN misplaces the f levels of Pu, so the transitions from or to them are unreliable.", "The remaining notes are on the crystal's structure and ground state.", "The crystal's relaxation began in space group R32 with 20 atoms in the primitive cell, and didn't keep that symmetry.", "The ground state's moments on plutonium are the spins alone, without the orbital moments that spin–orbit coupling brings. The real moments on plutonium, and their order, may be quite different, or they may vanish.", "The magnetic order is undecided, since the lowest states are too close to rank with confidence."]}, "run_times": {"this_property": ["HSE06 single point with band energies, 2 runs (20 atoms, 45 k-points, bands at 6 k-points, spin-polarised): 3.6 to 4.4 min each on 16 vCPUs.", "PBEsol+U single point, 2 runs (20 atoms, 18 k-points, spin-polarised): 16 to 35 s each on 4 vCPUs (Intel Xeon).", "PBEsol+U search for the lowest filling of the orbitals (20 atoms, 18 k-points, spin-polarised, light settings): 69 s on 4 vCPUs (Intel Xeon).", "r²SCAN single point with independent-particle optics, 2 runs (20 atoms, 245 k-points, spin-polarised): 7.3 min (1 k-point for the optics, 37 empty bands) and 13 min (59 empty bands, k·p interpolation between the k-points) on 16 vCPUs (Intel Xeon).", "Together these used 7.6 vCPU-hours."]}}